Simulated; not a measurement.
{"formula": "ZnMnIrO6", "space_group": "P-31c", "property": "magnetocrystalline anisotropy and orbital moments", "method": {"name": "r²SCAN with spin–orbit coupling, in the projected form, by second variation, without the spins' canting", "program": "dft", "known_error": "Our tests hardly cover such a crystal, and so don't give its error. r²SCAN has no unique form for spins that can tilt. On 60 random magnets with small cells, in the DFT code but with older PAW data and coarser k-meshes, the spin–orbit part in its multicollinear form, which we trust less, differed from the projected form's by a median of 21%, and had the other sign for 6."}, "notes": ["These values belong to the calculated collinear order, which may well not be the real one, and another order would have others.", "With so heavy an element, second variation can be a third off a self-consistent result.", "With 4d and 5d ions we have set three insulators against measurements, whose sizes are uncertain by a factor of two or three. For SrRu₂O₆ and NaOsO₃ r²SCAN gave the measured easy axis, but a smaller size, by up to about five times, or fifteen with canting left out. For (NH₄)₂ReF₆, with rubidium standing in for its ammonium, it gave about twice the size that a powder's susceptibility suggests, and the other sign.", "The anisotropy is for 0 K, and includes the dipolar energy. We haven't tested the orbital moments against measurements.", "The remaining notes are on the crystal's structure and ground state.", "r²SCAN+U can choose the wrong magnetic order, or give one to a crystal that really has none."], "caution": "The crystal's structure or ground state is in some doubt; see the notes after the results.", "structure": {"cell": {"a": 4.955, "c": 8.821}, "sites": [["Zn", "2b", 0, 0, 0], ["Mn", "2c", "1/3", "2/3", 0.25], ["Ir", "2d", "2/3", "1/3", 0.25], ["O", "12i", 0.0053, 0.3554, 0.1331]], "relaxed_in": "r²SCAN+U (U = 1.7 eV on Mn)", "starting_structure": "a calculated one from the Alexandria database"}, "values": {"anisotropy_constant_MJ_per_m3": 21.7, "anisotropy_energy_meV_per_magnetic_atom": 6.3, "easy_axis": "[0.21 0 1]", "hard_axis": "[1 0 −0.07]", "direction_is_clear_of_the_known_error": null, "orbital_moments_μB": {"spins along [0.21 0 1]": {"Mn": -0.019, "Ir": -0.021, "O": 0.011}, "spins along [120]": {"Mn": -0.018, "Ir": 0.005, "O": 0.011}}}, "ground_state": {"method": "r²SCAN+U", "program": "dft", "energy_above_hull_meV_per_atom": 63, "magnetic_order": "antiferromagnetic", "kind_of_order_is_decided_in_this_method": false}, "notes_on_the_results": {"notes": ["In the calculated order, spins are opposed in 1/3 of the Ir–Mn pairs at 2.86 Å. The real crystal's pattern can be another.", "These values may be far off, even in sign, since it is an insulator whose Ir has a d orbital of the minority spin that is 55% full.", "Spin–orbit coupling is added to the collinear state by second variation. In r²SCAN the spin moments within atomic spheres are Mn ±2.45; Ir ±1.01; O ±0.19 and ±0.15 μB. This calculation leaves out the U, so its moments and gap differ from the ground state's. The magnetic atoms are taken to be those of Mn and Ir. Without spin–orbit coupling, and on a rough k-mesh, the gap is about 0.6 eV.", "The easiest direction comes out as [0.21 0 1]. Spins along [120] cost 6.34 meV per magnetic atom more, and along [1 0 −0.07], the hardest, 7.34. The barrier between the first two is K = 21.66 MJ/m³, to within about 0.05 from the k-points and their smearing. The order has less symmetry than the crystal, and this is for the domain whose spins are reversed by the shortest step along [110] and kept by that along a.", "In meV per magnetic atom, the energy along [120] less that along [0.21 0 1] is made of +6.33 from spin–orbit coupling in second variation and +0.01 from the dipolar fields between the atoms (without a sample's shape). Half the change in each element's spin–orbit energy is Zn −0.05, Mn +0.15, Ir +5.48, O +0.08. That splits what two elements cause together equally between them, and would add up to the first part if second order were exact.", "Orbital moments are means over a site's atoms, projected on orthogonalised (Löwdin) atomic orbitals, in second variation, and positive where parallel to the atom's spin.", "The dipolar part is summed over the spin density of the run without spin–orbit coupling. It leaves out each atom's field on itself, taking an atom to be all the points that lie nearest to it.", "In its projected form, r²SCAN sees the spin density only along the direction that is being tested, so a tilt of the spins away from that direction has no exchange field. Symmetry lets the spins cant when they lie along some of these directions. The projected form leaves out the energy of that canting, which can exceed the whole anisotropy, and reverse its sign. Second variation in the multicollinear form, which includes canting but can also give an ion a false anisotropy, above all one of spin ½, doesn't hold here, since the spins respond too strongly in it.", "The finest k-mesh has 432 points, with a smearing of 0.05 eV. The directions are compared by their free energies at that smearing. The PAW data and the cutoff, of 627 eV, are the defaults of the DFT code.", "The remaining notes are on the crystal's structure and ground state.", "The magnetic order is undecided, since the states that were compared may fill their orbitals differently.", "The crystal has moments on Ir, which has no U, and in our tests on such compounds the gap in r²SCAN+U was typically a third of HSE06's.", "The ground state leaves out spin–orbit coupling, which is strong on Ir, and can change or remove the moments, and with them the order and any gap.", "A further run with spin–orbit coupling ended with markedly other moments than the ground state's, which may or may not be the coupling's doing."]}, "run_times": {"this_property": ["r²SCAN single point (36 atoms, 54 k-points, spin-polarised): 30 s on 8 vCPUs (Intel Xeon).", "NumPy and SciPy, dipolar sum over the spin density: 20 s on 8 vCPUs (Intel Xeon).", "r²SCAN single point with force-theorem magnetic anisotropy, continued from the converged state, 2 runs (36 atoms, 54 k-points, 432-point k-mesh for the non-self-consistent bands, spin-polarised): 7.6 to 11 min each on 8 vCPUs (Intel Xeon).", "Together these used 2.6 vCPU-hours."]}}